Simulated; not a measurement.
{"formula": "Ti2InN", "space_group": "R-3m", "property": "electric field gradients and quadrupole couplings", "method": {"name": "r²SCAN", "program": "dft", "known_error": "In our tests on 74 crystals, 83 quadrupole couplings of various elements lay typically 10% from the measured ones, and within 25% four times in five, though small ones can be far off."}, "notes": ["The gradients are for atoms at rest. Vzz is the tensor's principal value of largest size. A coupling is the size of eQVzz/h, for the isotope's tabulated quadrupole moment Q (Stone, IAEA, INDC(NDS)-0833, 2021).", "Spin–orbit coupling is left out, which can move the gradients at and beside In. In our tests it moved some heavy elements' by next to nothing, and Bi's in Bi₂Se₃ by over half."], "caution": "Some of these results are doubtful; see the notes after them.", "values": {"sites": {"Ti": {"Vzz_1e21_V_per_m2": 1.18, "asymmetry": 0.0, "isotope": "49Ti", "quadrupole_coupling_size_MHz": 7.02, "highest_NQR_line_MHz": 1.5}, "In": {"Vzz_1e21_V_per_m2": -24.1, "asymmetry": 0.0, "Vzz_axis": "along c", "isotope": "115In", "quadrupole_coupling_size_MHz": 451, "highest_NQR_line_MHz": 75.1}, "N": {"Vzz_1e21_V_per_m2": 0.09, "asymmetry": 0.0, "isotope": "14N", "quadrupole_coupling_size_MHz": 0.044, "highest_NQR_line_MHz": 0.033}}}, "structure": {"cell": {"a": 3.066, "c": 21.13}, "sites": [["Ti", "6c", 0, 0, 0.2196], ["In", "3a", 0, 0, 0], ["N", "3b", 0, 0, 0.5]], "relaxed_in": "r²SCAN", "starting_structure": "a calculated one from the Alexandria database"}, "ground_state": {"method": "r²SCAN", "program": "dft", "energy_above_hull_meV_per_atom": 37, "magnetic_order": "none"}, "notes_on_the_results": {"notes": ["By Löwdin's projections, In's p orbital along the axis of Vzz holds 1.11 electrons, and the two across it 0.67 each on average. These counts move charge from anions to cations, so they compare only between sites with like neighbours, and to about 0.03 electron. In our tests such counts followed large changes of a gradient, but not always those of about 10%.", "At Ti and N, a coarser mesh of k-points may change the gradient by up to a quarter, or by 0.04 × 10²¹ V/m² where it is small.", "The remaining notes are on the crystal's structure and ground state.", "The crystal lies 37 meV per atom above another structure of this formula, one from the Materials Project in space group P6_3/mmc."]}, "run_times": {"this_property": ["r²SCAN single point with electric field gradients (4 atoms, 21,168 k-points): 15 s on 16 vCPUs (AMD EPYC).", "r²SCAN single point with electric field gradients (4 atoms, 7,744 k-points): 26 s on 4 vCPUs (AMD EPYC).", "r²SCAN single point (4 atoms, 4,624 k-points): 20 s on 4 vCPUs (AMD EPYC).", "Together these used 7.1 vCPU-minutes."]}}